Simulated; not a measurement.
{"formula": "K2CuTaSe4", "space_group": "Fddd", "property": "Seebeck coefficient against doping and temperature", "of": {"carriers": "holes"}, "method": {"name": "Boltzmann equation at a constant relaxation time, on HSE06's bands with spin–orbit coupling, as our own script fitted them to its levels and r²SCAN's", "program": "The DFT code and BoltzTraP2 26.3.1", "known_error": "In our only tests with gaps over 1 eV in r²SCAN, on three oxides and TiCoSb, whose gaps reach 2.2 eV, it fell short of all 14 measured coefficients, typically by a third. Our checks add no k-points between the lines that a note describes, so a value can occasionally be off by several times what they show, above all where many bands cross near an edge, as in a supercell."}, "notes": ["Each mass is that of one parabolic band with as many holes and the same conductivity or Seebeck coefficient.", "While one sign of carrier conducts, the coefficient depends on how the relaxation time changes with energy, and not on its length. The second set of values has scattering in proportion to the density of states, which in doped crystals missed measurements by more, nearly always falling short, and sometimes had the wrong sign.", "Doping only moves the Fermi level in the static crystal's bands, which is crude at 10²¹ per cm³. Phonon drag and polarons are left out, and whether the crystal can be so doped or so heated isn't calculated.", "The remaining notes are on the crystal's structure and ground state.", "r²SCAN+rVV10 puts Cu's and Ag's filled d levels too high, so such a compound's gap is typically 0.6 to 1.1 eV too narrow, and can close."], "caution": "Some of these results are doubtful; see the notes after them.", "values": {"net_doping_per_cm3": [1e+18, 1e+19, 1e+20, 1e+21], "seebeck_coefficient_microvolt_per_K": {"300 K": [638, 440, 242, 82], "600 K": [722, 524, 328, 150], "900 K": [775, 576, 379, 191]}, "seebeck_coefficient_with_scattering_by_density_of_states_microvolt_per_K": {"300 K": [619, 420, 221, 35], "600 K": [677, 479, 280, 96], "900 K": [724, 526, 328, 141]}, "seebeck_coefficient_by_axis_microvolt_per_K": {"a": {"300 K": [644, 446, 249, 92], "600 K": [731, 533, 336, 155], "900 K": [779, 581, 383, 192]}, "b": {"300 K": [622, 424, 225, 45], "600 K": [693, 495, 298, 127], "900 K": [758, 559, 363, 185]}, "c": {"300 K": [630, 432, 234, null], "600 K": [null, null, null, null], "900 K": [null, null, null, null]}}, "conductivity_over_relaxation_time_1e18_per_ohm_m_s": {"300 K": [0.016, 0.16, 1.6, 14], "600 K": [0.014, 0.14, 1.4, 13], "900 K": [0.013, 0.13, 1.3, 12]}, "conductivity_over_relaxation_time_by_axis_1e18_per_ohm_m_s": {"a": {"300 K": [0.035, 0.35, 3.5, 33], "600 K": [0.032, 0.32, 3.2, 31], "900 K": [0.03, 0.3, 2.9, 28]}, "b": {"300 K": [0.014, 0.14, 1.3, 8.1], "600 K": [0.0098, 0.098, 0.95, 7.2], "900 K": [0.0077, 0.077, 0.76, 6.5]}, "c": {"300 K": [0.00077, 0.0077, 0.075, null], "600 K": [null, null, null, null], "900 K": [null, null, null, null]}}, "fermi_level_below_the_valence_band_top_eV": {"300 K": [-0.14, -0.08, -0.01, 0.1], "600 K": [-0.32, -0.2, -0.08, 0.07], "900 K": [-0.53, -0.35, -0.17, 0.03]}, "conductivity_mass_in_electron_masses": {"300 K": [1.7, 1.7, 1.7, 2.0], "600 K": [2.0, 2.0, 2.0, 2.2], "900 K": [2.2, 2.2, 2.2, 2.4]}, "seebeck_mass_in_electron_masses": {"300 K": [3.1, 3.1, 3.0, 2.9], "600 K": [2.9, 2.9, 2.9, 3.0], "900 K": [2.9, 2.9, 2.9, 3.0]}, "highest_power_factor_over_relaxation_time_1e10_W_per_m_K2_s": {"300 K": 11, "600 K": 29, "900 K": 42}, "doping_at_that_power_factor_per_cm3": {"300 K": 3e+20, "600 K": 1e+21, "900 K": 1e+21}, "seebeck_coefficient_at_that_power_factor_microvolt_per_K": {"300 K": 166, "600 K": 150, "900 K": 191}, "gap_of_these_bands_eV": 2.84}, "structure": {"origin_choice": 2, "cell": {"a": 5.704, "b": 13.408, "c": 23.821}, "sites": [["K", "16g", 0.125, 0.125, 0.445], ["Cu", "8a", 0.125, 0.125, 0.125], ["Ta", "8b", 0.125, 0.125, 0.625], ["Se", "32h", 0.1192, 0.271, 0.9328]], "relaxed_in": "r²SCAN+rVV10", "starting_structure": "a measured one from the Crystallography Open Database"}, "ground_state": {"method": "r²SCAN+rVV10", "program": "dft", "energy_above_hull_meV_per_atom": 0, "magnetic_order": "none"}, "notes_on_the_results": {"notes": ["The bands are r²SCAN's, corrected by a fit to HSE06's own levels at 48 k-points. Near the edges the fit misses a point that is left out of it by about 13 meV, on average.", "The bands have a gap of 2.84 eV, against a gap of 2.20 eV in r²SCAN with spin–orbit coupling.", "Within 0.3 eV of their top, the valence bands have maxima at a point near k = (0.51, 0.01, 0.99) (2 valleys), at a point near k = (0.51, 0.01, 0.99) (2 valleys, 0.10 eV lower), at a point near k = (0.47, 0.69, 0) (4 valleys, 0.17 eV lower), at Γ (one valley, 0.17 eV lower) and further off at other points. Here k is in the reciprocal axes of the conventional cell. Valleys with a barrier of under 15 meV between them count as one. Where two bands cross, the interpolation can make the crossing look like a valley.", "The sums count the calculated bands' states within 1.2 eV of the band edges, with BoltzTraP2's limit on the Fermi function's argument (fd._FD_XMAX) set to 60. For the second set, our script finds the mean squared velocity at each energy in bins of 0.005 meV, on up to eight randomly shifted k-meshes.", "BoltzTraP2 interpolated the bands from 482 k-points that symmetry leaves distinct, and misses further points near the edges by about 1 meV. The crystal's lattice planes lie up to 11.9 Å apart, so each k-point near a band edge was put on a line of 16 across the zone, at right angles to those planes. As a check, the sums were repeated with lines of half as many, and with a Fourier series that is smoother from one line to the next, each time with other random shifts. That changes the given tables of Seebeck coefficients and conductivities by 2% or less, with a coefficient's size taken as at least 86 μV/K and at most 500. The values along an axis are null wherever it conducts under 2% as well as the best, since the fit's errors of a few meV can exceed the bands' own dispersion along it.", "The values without an axis are for grains of all orientations side by side. It can conduct under 5% as well along c as it does at best, so the coefficient there is of little use.", "The highest power factor is sought among the dopings of 10¹⁷ to 10²¹ per cm³ that give the coefficient the carriers' own sign, and leave the Fermi level within 0.5 eV of the gap. At 600 and 900 K it is still rising at one of those limits."]}, "run_times": {"this_property": ["r²SCAN single point, 2 runs (16 atoms): 18 s (20 k-points) and 41 s (120 k-points) on 4 vCPUs (AMD EPYC).", "r²SCAN single point with band energies (16 atoms, 20 k-points, bands at 64 k-points): 24 s on 16 vCPUs (AMD EPYC).", "r²SCAN single point with band energies (16 atoms, 20 k-points, bands at 24 k-points): 29 s on 4 vCPUs (AMD EPYC).", "r²SCAN+SOC single point with band energies, 5 runs (16 atoms, 20 k-points): from 25 s (bands at 7 k-points) to 63 s (bands at 32 k-points) on 16 vCPUs, summing to 3.5 min.", "Gaussian-process model of a hybrid's correction to the bands, 4 runs: 1 to 3 s each on 4 vCPUs (Intel Xeon), summing to 8 s.", "HSE06+SOC single point with band energies, 7 runs (16 atoms, 12 k-points, bands at 6 k-points, light settings): 1.8 to 3.2 min each on 32 vCPUs (Intel Xeon), summing to 16 min.", "r²SCAN+SOC single point with band energies, 6 runs (16 atoms, 20 k-points, bands at 63 k-points): 56 s to 3.1 min each on 16 vCPUs (Intel Xeon), summing to 12 min.", "BoltzTraP2, band interpolation and Boltzmann transport, 3 runs (16 atoms, 16 bands): from 16 s (268 irreducible k-points) to 20 s (482 irreducible k-points) on 4 vCPUs (AMD EPYC), summing to 54 s.", "BoltzTraP2, band interpolation and search for valleys (16 atoms, 16 bands, 110 irreducible k-points): 3 s on 4 vCPUs (AMD EPYC).", "Together these used 13 vCPU-hours."]}}